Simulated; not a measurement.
{"formula": "Y5ZrAg4", "space_group": "P4/mmm", "property": "plasma frequency and Fermi velocity", "method": {"name": "r²SCAN", "program": "The DFT code and BoltzTraP2 26.3.1", "known_error": "In our tests on 28 metals, its plasma frequencies missed the measured ones by 13% in the median and were mostly too high, most of all in the magnets Fe and FeSn, at 1.7 and 2.6 times the measured."}, "notes": ["BoltzTraP2 interpolated the bands from 2000 irreducible k-points. The sums over the Fermi surface are at 300 K, without spin–orbit coupling. The plasma frequency is Drude's, unscreened. All electrons are taken to have one mean free path λ, which isn't calculated. Correlations that make electrons heavier are left out.", "These are the figures of the magnetic order that is given, and can change much with that order."], "caution": "The crystal's structure or ground state is in some doubt; see the notes after the results.", "values": {"plasma_frequency_eV": 3.15, "rms_fermi_velocity_1e5_m_per_s": 3.69, "resistivity_times_mean_free_path_1e-16_ohm_m2": 20.0, "lowest_plasma_frequency_eV": 2.22, "highest_plasma_frequency_eV": 3.53, "resistivity_times_mean_free_path_along_best_axis_1e-16_ohm_m2": 16.5, "resistivity_times_mean_free_path_along_worst_axis_1e-16_ohm_m2": 35.1}, "structure": {"cell": {"a": 3.579, "c": 19.258}, "sites": [["Y", "1a", 0, 0, 0], ["Y", "2g", 0, 0, 0.1912], ["Y", "2g", 0, 0, 0.3839], ["Zr", "1d", 0.5, 0.5, 0.5], ["Ag", "2h", 0.5, 0.5, 0.0948], ["Ag", "2h", 0.5, 0.5, 0.2878]], "relaxed_in": "r²SCAN", "starting_structure": "a calculated one from the Alexandria database"}, "ground_state": {"method": "r²SCAN", "program": "dft", "energy_above_hull_meV_per_atom": 39, "magnetic_order": "antiferromagnetic"}, "notes_on_the_results": {"notes": ["The plasma frequency is 3.53 eV in the ab plane and 2.22 along c, with a root mean square of 3.15. On their own k-mesh, these sums have 0.69 states per eV and atom at the Fermi level.", "The resistivity times λ is 16.5 × 10⁻¹⁶ Ω m² in the ab plane and 35.1 along c, with a harmonic mean of 20.0.", "The remaining notes are on the crystal's structure and ground state.", "Only some starts reach its moments, and DFT often gives such a metal moments that the real one lacks, so this one's may not be real."]}, "run_times": {"this_property": ["r²SCAN single point with band energies, 24 runs (20 atoms, 196 k-points, spin-polarised): from 44 s (bands at 30 k-points) to 2.2 min (bands at 160 k-points) on 16 vCPUs (AMD EPYC), summing to 39 min.", "BoltzTraP2, band interpolation and Boltzmann transport, 6 runs (20 atoms): from 4 s (26 bands, 30 irreducible k-points) to 36 s (30 bands, 2,000 irreducible k-points) on 4 vCPUs (Intel Xeon), summing to 65 s.", "Together these used 11 vCPU-hours."]}}